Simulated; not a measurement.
{"formula": "Y2Co3P4", "space_group": "P-4m2", "property": "plasma frequency and Fermi velocity", "method": {"name": "r²SCAN", "program": "The DFT code and BoltzTraP2 26.3.1", "known_error": "In our tests on 28 metals, its plasma frequencies missed the measured ones by 13% in the median and were mostly too high, most of all in the magnets Fe and FeSn, at 1.7 and 2.6 times the measured."}, "notes": ["BoltzTraP2 interpolated the bands from 147 irreducible k-points. The sums over the Fermi surface are at 300 K, without spin–orbit coupling. The plasma frequency is Drude's, unscreened. All electrons are taken to have one mean free path λ, which isn't calculated. Correlations that make electrons heavier are left out.", "These are the figures of the magnetic order that is given, and can change much with that order.", "The remaining notes are on the crystal's structure and ground state.", "r²SCAN puts the magnetic metals Cr, Fe and Co too low in energy beside many of their compounds, so one that has been made can seem unstable, most of all where that element is among its competing phases.", "r²SCAN can give a metal moments that are too large, or that the real one lacks, and can choose the wrong order."], "caution": "The crystal's structure or ground state is in some doubt; see the notes after the results.", "structure": {"cell": {"a": 3.83, "c": 9.125}, "sites": [["Y", "2g", 0, 0.5, 0.2624], ["Co", "1a", 0, 0, 0], ["Co", "1b", 0.5, 0.5, 0], ["Co", "1c", 0.5, 0.5, 0.5], ["P", "2g", 0, 0.5, 0.6159], ["P", "2g", 0, 0.5, 0.8762]], "relaxed_in": "r²SCAN", "starting_structure": "a calculated one, made by putting other elements into a structure from the Materials Project or the Crystallography Open Database and relaxing it with the learned potential PET-OMat"}, "values": {"plasma_frequency_eV": 3.21, "rms_fermi_velocity_1e5_m_per_s": 4.02, "resistivity_times_mean_free_path_1e-16_ohm_m2": 19.9, "lowest_plasma_frequency_eV": 3.07, "highest_plasma_frequency_eV": 3.28, "resistivity_times_mean_free_path_along_best_axis_1e-16_ohm_m2": 19.0, "resistivity_times_mean_free_path_along_worst_axis_1e-16_ohm_m2": 22.1, "spin_polarisation_of_current_percent": 10}, "ground_state": {"method": "r²SCAN", "program": "dft", "energy_above_hull_meV_per_atom": 52, "magnetic_order": "ferrimagnetic", "kind_of_order_is_decided_in_this_method": false}, "notes_on_the_results": {"notes": ["The plasma frequency is 3.28 eV in the ab plane and 3.07 along c, with a root mean square of 3.21.", "The resistivity times λ is 19.0 × 10⁻¹⁶ Ω m² in the ab plane and 22.1 along c, with a harmonic mean of 19.9.", "The mean plasma frequency is 2.38 eV for the majority spin and 2.15 eV for the minority spin, which add in squares. In these sums the two spins have 0.19 and 0.17 states per eV and atom, with root-mean-square velocities of 4.14 and 3.89 × 10⁵ m/s. With one relaxation time, the current's spin polarisation is 10%, in favour of the majority spin.", "The remaining notes are on the crystal's structure and ground state.", "The magnetic order is undecided, since the lowest states are too close to rank with confidence."]}, "run_times": {"this_property": ["r²SCAN single point with band energies, 3 runs (9 atoms, 648 k-points, spin-polarised): from 17 s (bands at 72 k-points) to 43 s (bands at 320 k-points) on 16 vCPUs (AMD EPYC), summing to 81 s.", "BoltzTraP2, band interpolation and Boltzmann transport, 2 runs (9 atoms, 8 bands): 4 s (72 irreducible k-points) and 5 s (147 irreducible k-points) on 4 vCPUs (AMD EPYC).", "Together these used 22 vCPU-minutes."]}}